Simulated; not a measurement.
{"formula": "Zr2CuGa3", "space_group": "Cm", "property": "optical response and colour of a metal", "method": {"name": "r²SCAN", "program": "dft", "known_error": "In our tests on 21 metals, its reflectance near 633 nm missed the measured one by 4 percentage points in the median, but by 19 to 28 in copper, TiN and AuAl₂, and in an earlier test by 38 in VN."}, "notes": ["The spectrum is that of independent particles, without local fields or spin–orbit coupling. The free electrons' damping isn't calculated, but taken as 0.1 eV. The transitions between bands are smeared by 0.1 eV, and their lifetimes, which would smooth peaks and dips, are left out.", "A reflectance is a flat surface's at normal incidence, and the colour is that of its mirror reflection in daylight. They and ε are means over polarisations. The film is free-standing and has that mean ε, and the sunlight is AM1.5G. The sphere is far smaller than the wavelength, and a value for a range is a mean over photon energy.", "The lowest plasmon is taken as the first energy at which ε₁ rises through zero with an ε₂ under 2, or under 5 if that zero is sharp. The strongest peak of energy loss can lie far higher. Over 8 eV ε₁ often grazes zero, so the plasmon can be many eV wide, and another zero could have counted. Its energy hasn't been tested against measurement."], "values": {"unscreened_plasma_energy_of_free_electrons_eV": 3.28, "least_unscreened_plasma_energy_over_polarisations_eV": 2.62, "polarisation_of_plasmon_and_onset": "in the direction in which the crystal conducts best", "lowest_plasmon_eV": 16.1, "interband_onset_eV": null, "reflectance_percent": {"450 nm": 49, "550 nm": 47, "633 nm": 49, "650 nm": 49}, "permittivity_at_633_nm": {"ε1": 6.0, "ε2": 19}, "interband_ε2": {"0.5 eV": 49, "0.75 eV": 36, "1 eV": 31, "1.25 eV": 22, "1.5 eV": 20, "2 eV": 18, "3 eV": 17, "5 eV": 14}, "colour_CIELAB": {"L*": 75, "a*": 1, "b*": -1, "C*": 2}, "sunlight_absorbed_by_an_opaque_piece_percent": 48, "daylight_through_a_10_nm_film_percent": 24, "width_of_hyperbolic_range_eV": 0.0, "absorption_of_a_small_sphere_in_water_um2_per_um3": {"400 to 700 nm": 12, "700 to 1350 nm": 5.4}, "mean_interband_ε2_from_800_to_2500_nm": 30}, "structure": {"cell": {"a": 9.916, "b": 4.118, "c": 6.592, "beta": 131.47}, "sites": [["Zr", "2a", 0, 0, 0], ["Zr", "2a", 0.0876, 0, 0.5922], ["Cu", "2a", 0.3758, 0, 0.1896], ["Ga", "2a", 0.3819, 0, 0.5937], ["Ga", "2a", 0.6913, 0, 0.4129], ["Ga", "2a", 0.7156, 0, 0.0073]], "relaxed_in": "r²SCAN", "starting_structure": "a calculated one from the Materials Project"}, "ground_state": {"method": "r²SCAN", "program": "dft", "energy_above_hull_meV_per_atom": 0, "magnetic_order": "none"}, "notes_on_the_results": {"notes": ["The free electrons' plasma energy is 3.28 eV (4.0 along c, 3.1 perpendicular to the bc plane and 2.6 along b). The plasmon is given for light polarised in the direction in which the crystal conducts best. That polarisation's ε₁ first rises through zero at 1.42 eV, but with an ε₂ of 20 that is too damped to count as a plasmon. The lowest zero that is sharp, or has little loss, is the plasmon at 16.10 eV.", "For light polarised in the direction in which the crystal conducts best, the ε₂ of the transitions between bands is already over 1 at 0.3 eV, the lowest energy that is looked at, so no onset is given. A clear window, in which it stays under 1 just above the plasmon, is looked for only where the plasmon lies under 5 eV.", "At 633 nm, depending on the polarisation, the reflectance runs from 46 to 51%, a contrast of 5 points.", "The absorption of a small sphere of it in water has no strong, clear peak between 0.5 and 5 eV, but rises to 39 μm² per μm³ by 5 eV. The sphere's plasmon needs ε₁ near −3.5 and a small ε₂.", "From 0.57 eV to 1.42 eV, ε₁ is negative for one polarisation and positive for another, and that is the widest of several such stretches. But to count as hyperbolic it has to be larger in size than ε₂ in both, and no such range is 0.05 eV wide. Within that stretch it comes nearest at 1.16 eV, where ε is −7.7 + 28i at 3° from c and 8.7 + 23i nearly perpendicular to the bc plane."]}, "run_times": {"this_property": ["r²SCAN single point with independent-particle optics (6 atoms, 576 k-points, 41 empty bands): 75 min on 4 vCPUs (AMD EPYC)."]}}